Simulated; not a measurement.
{"formula": "C11H10Br2O2", "space_group": "P-1", "property": "spin–orbit splittings at the band edges", "method": {"name": "r²SCAN with spin–orbit coupling", "program": "dft", "known_error": "In our tests on 11 semiconductors with no atom heavier than tellurium, r²SCAN's split-off energies were typically 5% under the measured ones (in Carrier and Wei, arXiv:cond-mat/0403409), while its gaps are usually too narrow, and its spin splittings have had only one test against measurement (Sakano et al., arXiv:1205.3005)."}, "notes": ["The bands, and so the gap, were made self-consistent with spin–orbit coupling, with no atom moved.", "The crystal has an inversion, which with time reversal keeps every level twofold, so no band's spins are split.", "Coordinates of k are in the reciprocal axes of the conventional cell.", "The remaining notes are on the crystal's structure and ground state.", "In a crystal of molecules, the gap in r²SCAN+rVV10 was typically 35 to 45% narrower than by G₀W₀ in our tests."], "structure": {"cell": {"a": 7.979, "b": 8.354, "c": 8.842, "alpha": 75.57, "beta": 68.46, "gamma": 86.55}, "sites": [["C", "2i", 0.0709, 0.2142, 0.245], ["C", "2i", 0.0754, 0.2446, 0.3909], ["C", "2i", 0.0771, 0.7807, 0.4643], ["C", "2i", 0.0884, 0.8461, 0.7547], ["C", "2i", 0.1018, 0.7541, 0.2962], ["C", "2i", 0.2366, 0.8375, 0.4677], ["C", "2i", 0.2436, 0.8722, 0.6109], ["C", "2i", 0.2462, 0.4462, 0.7786], ["C", "2i", 0.284, 0.8428, 0.186], ["C", "2i", 0.3297, 0.2813, 0.7812], ["C", "2i", 0.3875, 0.8475, 0.3021], ["H", "2i", -0.005, 0.8061, 0.2512], ["H", "2i", 0.09, 0.8727, 0.8681], ["H", "2i", 0.106, 0.6219, 0.3005], ["H", "2i", 0.1003, 0.4312, 0.8383], ["H", "2i", 0.1907, 0.2356, 0.1323], ["H", "2i", 0.266, 0.969, 0.1238], ["H", "2i", 0.2846, 0.5228, 0.6509], ["H", "2i", 0.2972, 0.5094, 0.8483], ["H", "2i", 0.3676, 0.917, 0.6122], ["H", "2i", 0.4766, 0.9568, 0.2561], ["O", "2i", 0.2537, 0.1495, 0.864], ["O", "2i", 0.4941, 0.7023, 0.3194], ["Br", "2i", 0.293, 0.3237, 0.393], ["Br", "2i", 0.416, 0.743, 0.9994]], "relaxed_in": "r²SCAN+rVV10", "starting_structure": "a measured one from the Crystallography Open Database"}, "values": {"r²SCAN_gap_without_the_coupling_eV": 4.14, "r²SCAN_gap_with_the_coupling_eV": 4.14, "valence_top_at": "near k = (0.08, 0.08, −0.17)", "conduction_bottom_at": "zone-boundary point k = (0, 0, 0.5)", "valence_spin_splitting_meV": 0, "valence_spin_splitting_coefficient_α_eV_Å": 0, "conduction_spin_splitting_meV": 0, "conduction_spin_splitting_coefficient_α_eV_Å": 0}, "ground_state": {"method": "r²SCAN+rVV10", "program": "dft", "energy_above_hull_meV_per_atom": 194, "magnetic_order": "none"}, "notes_on_the_results": {"notes": ["Without the coupling, neither edge is a threefold level that lies clear of the other bands, so no split-off energy is given.", "The remaining notes are on the crystal's structure and ground state.", "Its volume ends 7% smaller than in the measured structure from which it began. The calculation leaves out thermal and zero-point expansion."]}, "run_times": {"this_property": ["r²SCAN single point, 2 runs (50 atoms): 6 s (18 k-points) and 16 s (80 k-points) on 16 vCPUs (AMD EPYC).", "r²SCAN single point with band energies, 2 runs (50 atoms, 18 k-points): 9 s (bands at 8 k-points) and 18 s (bands at 88 k-points) on 16 vCPUs (Intel Xeon).", "r²SCAN+SOC single point with band energies (50 atoms, 18 k-points, with a search for the band edges over many further k-points): 26 s on 16 vCPUs (AMD EPYC).", "Together these used 20 vCPU-minutes."]}}